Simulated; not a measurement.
{"formula": "Ca4Ni4Sn3", "space_group": "Cmcm", "property": "relaxed structure and formation energy", "method": {"name": "r²SCAN", "program": "dft", "known_error": "On alloys and other crystals with few anions or none in our tests, it missed measured formation enthalpies by 0.05 eV per atom and volumes by 1.5% on average. Its competing phases and elements may have used any of our builds. Put on one zero, their energies agreed within 0.13 meV per atom in nine of ten, but about one magnetic run in fifty ended in another state."}, "notes": ["A learned potential took the relaxation's first steps, and DFT finished it. No distortion of lower symmetry was looked for, except any that an order of spins or orbitals brings, so the crystal may be unstable against one.", "The values with spin–orbit coupling rest on a further run, with no atom moved. All the others leave it out.", "The hull is built from a list of measured and predicted phases of these elements, in the same method. Most of those were relaxed by a learned potential and then loosely by DFT, which in a few left the potential's cell as it was.", "In our tests the cohesive energies of 22 transition metals missed by 0.4 eV per atom on average, and a compound carries its elements' errors in proportion.", "The states at the Fermi level are averaged over about 0.1 eV.", "A label such as Ca1 counts that element's sites, in the structure's order.", "The formation energy is relative to fcc Ca, ferromagnetic fcc Ni and grey Sn.", "Our list of phases has no other structure of this formula, so none was compared.", "r²SCAN puts grey tin, the reference for Sn, about 0.1 eV per atom too far below white tin, the metal (against the real difference in Mehl et al., arXiv:2010.07168). So a metal's formation energy can be about 0.1 eV too high for each Sn atom, as our fit to measured intermetallics also finds, with a wide scatter. That changes its energy above the hull only where elemental Sn is a competing phase."], "structure": {"cell": {"a": 4.421, "b": 10.69, "c": 20.478}, "sites": [["Ca", "4a", 0, 0, 0], ["Ca", "4c", 0, 0.2927, 0.25], ["Ca", "8f", 0, 0.4169, 0.648], ["Ni", "8f", 0, 0.1354, 0.641], ["Ni", "8f", 0, 0.2597, 0.534], ["Sn", "4c", 0, 0.9922, 0.25], ["Sn", "8f", 0, 0.3018, 0.0875]], "relaxed_in": "r²SCAN", "before_relaxation": {"source": "a guess, made by putting other elements into another crystal's structure, and relaxing or resizing it with learned potentials", "space_group": "Cmcm", "cell": {"a": 4.419, "b": 10.663, "c": 20.725}, "sites": [["Ca", "4a", 0, 0, 0], ["Ca", "4c", 0, 0.2915, 0.25], ["Ca", "8f", 0, 0.4158, 0.6476], ["Ni", "8f", 0, 0.1346, 0.6407], ["Ni", "8f", 0, 0.2587, 0.5336], ["Sn", "4c", 0, 0.9913, 0.25], ["Sn", "8f", 0, 0.3017, 0.0873]]}}, "values": {"formation_energy_eV_per_atom": -0.461, "energy_above_hull_meV_per_atom": 22, "cohesive_energy_eV_per_atom": 3.8, "band_gap_eV": 0.0, "states_at_fermi_level_per_eV_per_atom": 0.49, "unenhanced_sommerfeld_coefficient_mJ_per_K2_per_mol_of_atoms": 1.15, "density_g_per_cm3": 5.16, "volume_Å3_per_atom": 22.0, "magnetic_order": "none", "formation_energy_with_spin_orbit_eV_per_atom": -0.461, "band_gap_with_spin_orbit_eV": 0.0, "states_at_fermi_level_with_spin_orbit_per_eV_per_atom": 0.49, "dimensions_of_bonding": 3, "is_polar": false, "nearest_neighbours_Å": {"Ni–Sn": 2.53, "Ca–Ni": 2.86, "Ca–Sn": 3.07}, "neighbours": {"Ca1": "8 Ni (2 at 2.86, 2 at 3.23 and 4 at 3.46 Å, the nearest two 180° apart) and 6 Sn (4 at 3.55 and 2 at 3.69 Å)", "Ca2": "5 Sn (2 at 3.07, 1 at 3.21 and 2 at 3.33 Å), 4 Ni at 3.23 Å and 6 Ca (2 at 3.74 and 4 at 3.78 Å)", "Ca3": "4 Ni (1 at 2.88, 1 at 3.01 and 2 at 3.22 Å), 5 Sn (2 at 3.19, 1 at 3.25 and 2 at 3.45 Å) and 5 Ca (1 at 3.74, 2 at 3.78 and 2 at 3.85 Å)", "Ni1": "3 Sn (2 at 2.56 and 1 at 2.62 Å), 1 Ni at 2.56 Å and 6 Ca (1 at 3.01, 2 at 3.22 and 3 at 3.23 Å)", "Ni2": "3 Sn (1 at 2.53 and 2 at 2.55 Å), 3 Ni (1 at 2.56 and 2 at 2.62 Å) and 4 Ca (1 at 2.86, 1 at 2.88 and 2 at 3.46 Å)", "Sn1": "2 Ni at 2.62 Å (117° apart) and 7 Ca (2 at 3.07, 4 at 3.19 and 1 at 3.21 Å)", "Sn2": "5 Ni (1 at 2.53, 2 at 2.55 and 2 at 2.56 Å) and 7 Ca at 3.25 to 3.69 Å [distorted icosahedron]"}, "lowest_mixture_of_other_formulas": [{"formula": "Ca2NiSn2", "space_group": "C2/m", "share_of_atoms": 0.455, "formation_energy_eV_per_atom": -0.602, "structure_is_from": "OQMD"}, {"formula": "Ca2Sn", "space_group": "Pnma", "share_of_atoms": 0.273, "formation_energy_eV_per_atom": -0.766, "structure_is_from": "the Materials Project"}, {"formula": "Ni", "share_of_atoms": 0.273}], "energy_above_that_mixture_meV_per_atom": 22}, "notes_on_the_results": {"notes": ["The relaxed crystal is itself among the listed phases, one built by analogy with a form of Ca₄Ni₄Ge₃.", "No lower state came from starting with parallel or opposed spins."]}, "run_times": {"relaxation_and_ground_state": ["The learned potential PET-OMat, first guess at the structure, which DFT may not use (22 atoms): 7 s on 4 vCPUs (AMD EPYC).", "r²SCAN single point (22 atoms, 24 k-points, spin-polarised): 62 s on 4 vCPUs (Intel Xeon).", "r²SCAN single point, 11 runs: from 15 s (22 atoms, 96 k-points, light settings) to 1.7 min (44 atoms, 48 k-points, spin-polarised, light settings) on 16 vCPUs (Intel Xeon), summing to 8.2 min.", "r²SCAN relaxation (22 atoms, 80 k-points, 5 steps): 47 s on 16 vCPUs (Intel Xeon).", "r²SCAN single point with band energies (22 atoms, 120 k-points, bands at 101 k-points): 69 s on 16 vCPUs (Intel Xeon).", "r²SCAN single point with density of states (22 atoms, 54 k-points, 432-point k-mesh for the density of states): 33 s on 16 vCPUs (Intel Xeon).", "r²SCAN+SOC single point with density of states (22 atoms, 54 k-points, 432-point k-mesh for the density of states): 3.3 min on 16 vCPUs (Intel Xeon).", "Together these used 3.8 vCPU-hours."]}}